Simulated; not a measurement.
{"formula": "SrCu2Zn5", "space_group": "Immm", "property": "plasma frequency and Fermi velocity", "method": {"name": "r²SCAN", "program": "The DFT code and BoltzTraP2 26.3.1", "known_error": "In our tests on 28 metals, its plasma frequencies missed the measured ones by 13% in the median and were mostly too high, most of all in the magnets Fe and FeSn, at 1.7 and 2.6 times the measured."}, "notes": ["BoltzTraP2 interpolated the bands from 645 irreducible k-points. The sums over the Fermi surface are at 300 K, without spin–orbit coupling. The plasma frequency is Drude's, unscreened. All electrons are taken to have one mean free path λ, which isn't calculated. Correlations that make electrons heavier are left out."], "values": {"plasma_frequency_eV": 6.02, "rms_fermi_velocity_1e5_m_per_s": 7.67, "resistivity_times_mean_free_path_1e-16_ohm_m2": 11.3, "lowest_plasma_frequency_eV": 5.5, "highest_plasma_frequency_eV": 6.94, "resistivity_times_mean_free_path_along_best_axis_1e-16_ohm_m2": 8.74, "resistivity_times_mean_free_path_along_worst_axis_1e-16_ohm_m2": 13.4}, "structure": {"cell": {"a": 4.016, "b": 7.134, "c": 9.644}, "sites": [["Sr", "2a", 0, 0, 0], ["Cu", "4j", 0.5, 0, 0.2541], ["Zn", "2d", 0.5, 0, 0.5], ["Zn", "8l", 0, 0.1824, 0.3445]], "relaxed_in": "r²SCAN", "starting_structure": "a calculated one from the Alexandria database"}, "ground_state": {"method": "r²SCAN", "program": "dft", "energy_above_hull_meV_per_atom": 77, "magnetic_order": "none"}, "notes_on_the_results": {"notes": ["The plasma frequency is 6.94 eV along a, 5.51 along c and 5.50 along b, with a root mean square of 6.02. On their own k-mesh, these sums have 0.41 states per eV and atom at the Fermi level.", "The resistivity times λ is 8.74 × 10⁻¹⁶ Ω m² along a, 13.1 along c and 13.4 along b, with a harmonic mean of 11.3."]}, "run_times": {"this_property": ["r²SCAN single point with band energies (8 atoms, 320 k-points, bands at 98 k-points): 19 s on 4 vCPUs (AMD EPYC).", "r²SCAN single point with band energies, 4 runs (8 atoms, 320 k-points): from 9 s (bands at 244 k-points) to 15 s (bands at 645 k-points) on 16 vCPUs (AMD EPYC), summing to 52 s.", "BoltzTraP2, band interpolation and Boltzmann transport, 3 runs (8 atoms, 6 bands): from 15 s (244 irreducible k-points) to 16 s (645 irreducible k-points) on 4 vCPUs (Intel Xeon), summing to 47 s.", "Together these used 18 vCPU-minutes."]}}